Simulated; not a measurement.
{"formula": "Ag2Hf(BO3)2", "space_group": "C2/m", "property": "Seebeck coefficient against doping and temperature", "of": {"carriers": "holes"}, "method": {"name": "Boltzmann equation at a constant relaxation time, on HSE06's bands with spin–orbit coupling, as our own script fitted them to its levels and r²SCAN's", "program": "The DFT code and BoltzTraP2 26.3.1", "known_error": "In our only tests with gaps over 1 eV in r²SCAN, on three oxides and TiCoSb, whose gaps reach 2.2 eV, it fell short of all 14 measured coefficients, typically by a third."}, "notes": ["BoltzTraP2 interpolated the bands from 255 k-points that symmetry leaves distinct, and misses further points near the edges by about 1 meV.", "Each mass is that of one parabolic band with as many holes and the same conductivity or Seebeck coefficient.", "The values without an axis are for grains of all orientations side by side. In so low a symmetry the axes are the conductivity's principal ones, which are found anew at each doping and temperature.", "While one sign of carrier conducts, the coefficient depends on how the relaxation time changes with energy, and not on its length. The second set of values has scattering in proportion to the density of states, which in doped crystals missed measurements by more, nearly always falling short, and sometimes had the wrong sign.", "Doping only moves the Fermi level in the static crystal's bands, which is crude at 10²¹ per cm³. Phonon drag and polarons are left out, and whether the crystal can be so doped or so heated isn't calculated.", "The remaining notes are on the crystal's structure and ground state.", "r²SCAN puts Cu's and Ag's filled d levels too high, so such a compound's gap is typically 0.8 to 1.5 eV too narrow, and can close."], "caution": "Some of these results are doubtful; see the notes after them.", "values": {"net_doping_per_cm3": [1e+18, 1e+19, 1e+20, 1e+21], "seebeck_coefficient_microvolt_per_K": {"300 K": [652, 454, 260, 95], "600 K": [752, 553, 357, 174], "900 K": [811, 613, 415, 224]}, "seebeck_coefficient_with_scattering_by_density_of_states_microvolt_per_K": {"300 K": [590, 393, 202, 41], "600 K": [681, 483, 286, 100], "900 K": [740, 542, 344, 153]}, "seebeck_coefficient_by_axis_microvolt_per_K": {"best conducting": {"300 K": [650, 452, 258, 90], "600 K": [740, 542, 345, 159], "900 K": [794, 595, 397, 205]}, "second": {"300 K": [663, 465, 271, 109], "600 K": [775, 576, 380, 200], "900 K": [838, 639, 442, 251]}, "third": {"300 K": [639, 442, 248, 89], "600 K": [748, 550, 354, 175], "900 K": [810, 612, 415, 224]}}, "conductivity_over_relaxation_time_1e18_per_ohm_m_s": {"300 K": [0.014, 0.14, 1.4, 11], "600 K": [0.0098, 0.098, 0.97, 8.3], "900 K": [0.007, 0.07, 0.69, 6.3]}, "conductivity_over_relaxation_time_by_axis_1e18_per_ohm_m_s": {"best conducting": {"300 K": [0.025, 0.25, 2.4, 20], "600 K": [0.017, 0.17, 1.6, 14], "900 K": [0.011, 0.11, 1.1, 9.7]}, "second": {"300 K": [0.011, 0.11, 1.1, 10], "600 K": [0.009, 0.09, 0.89, 8.2], "900 K": [0.0073, 0.072, 0.72, 6.8]}, "third": {"300 K": [0.0058, 0.057, 0.55, 4.1], "600 K": [0.0038, 0.038, 0.37, 3.1], "900 K": [0.0027, 0.027, 0.26, 2.4]}}, "fermi_level_below_the_valence_band_top_eV": {"300 K": [-0.13, -0.07, -0.01, 0.09], "600 K": [-0.33, -0.21, -0.09, 0.05], "900 K": [-0.56, -0.38, -0.2, -0.01]}, "conductivity_mass_in_electron_masses": {"300 K": [2.0, 2.0, 2.1, 2.5], "600 K": [2.9, 2.9, 2.9, 3.4], "900 K": [4.0, 4.0, 4.1, 4.5]}, "seebeck_mass_in_electron_masses": {"300 K": [3.4, 3.4, 3.4, 3.4], "600 K": [3.7, 3.7, 3.7, 3.8], "900 K": [3.9, 3.9, 3.9, 3.9]}, "highest_power_factor_over_relaxation_time_1e10_W_per_m_K2_s": {"300 K": 12, "600 K": 25, "900 K": 32}, "doping_at_that_power_factor_per_cm3": {"300 K": 4e+20, "600 K": 1e+21, "900 K": 1e+21}, "seebeck_coefficient_at_that_power_factor_microvolt_per_K": {"300 K": 152, "600 K": 174, "900 K": 224}, "gap_of_these_bands_eV": 2.94}, "structure": {"cell": {"a": 9.038, "b": 5.243, "c": 6.574, "beta": 123.99}, "sites": [["Ag", "4i", 0.1891, 0, 0.6345], ["Hf", "2a", 0, 0, 0], ["B", "4i", 0.4357, 0, 0.2233], ["O", "4i", 0.2727, 0, 0.1878], ["O", "8j", 0.0218, 0.2746, 0.2434]], "relaxed_in": "r²SCAN", "starting_structure": "a calculated one from the Alexandria database"}, "ground_state": {"method": "r²SCAN", "program": "dft", "energy_above_hull_meV_per_atom": 41, "magnetic_order": "none"}, "notes_on_the_results": {"notes": ["The bands are r²SCAN's, corrected by a fit to HSE06's own levels at 43 k-points. Near the edges the fit misses a point that is left out of it by about 3 meV, on average.", "The bands have a gap of 2.94 eV, against a gap of 1.77 eV in r²SCAN with spin–orbit coupling.", "Within 0.3 eV of their top, the valence bands have maxima at a point near k = (0.77, 0, −0.62) (2 valleys) and at the zone-boundary point k = (0.5, 0.5, 0) (2 valleys, 0.28 eV lower). Here k is in the reciprocal axes of the conventional cell. Valleys with a barrier of under 15 meV between them count as one.", "The highest power factor is sought among the dopings of 10¹⁷ to 10²¹ per cm³ that give the coefficient the carriers' own sign, and leave the Fermi level within 0.5 eV of the gap. At 600 and 900 K it is still rising at one of those limits."]}, "run_times": {"this_property": ["r²SCAN+SOC single point with band energies, 7 runs (11 atoms, 72 k-points): from 8 s (bands at 5 k-points) to 25 s (bands at 88 k-points) on 16 vCPUs (Intel Xeon), summing to 1.7 min.", "Gaussian-process model of a hybrid's correction to the bands, 3 runs: 2 to 3 s each on 4 vCPUs, summing to 7 s.", "HSE06+SOC single point with band energies, 2 runs (11 atoms, 36 k-points, light settings): 65 s (bands at 12 k-points) and 74 s (bands at 18 k-points) on 16 vCPUs (Intel Xeon).", "BoltzTraP2, band interpolation and Boltzmann transport (11 atoms, 7 bands, 255 irreducible k-points): 11 s on 4 vCPUs (Intel Xeon).", "BoltzTraP2, band interpolation and search for valleys (11 atoms, 7 bands, 255 irreducible k-points): 5 s on 4 vCPUs (Intel Xeon).", "Together these used 66 vCPU-minutes."]}}